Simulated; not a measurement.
{"formula": "Sc2MnPd5", "space_group": "Pbam", "property": "electric field gradients and quadrupole couplings", "method": {"name": "r²SCAN", "program": "our DFT code", "known_error": "In our tests on 74 crystals, none a known magnet or with a U, 83 quadrupole couplings lay typically 10% from the measured ones, but small ones can be far off, and in four salts with nearly degenerate d orbitals Fe's Mössbauer splittings were mostly 1.6 to 3 times too large."}, "notes": ["The gradients are for atoms at rest. Vzz is the tensor's principal value of largest size. A coupling is the size of eQVzz/h, for the isotope's tabulated quadrupole moment Q (Stone, IAEA, INDC(NDS)-0833, 2021). A site's number counts its element's sites in the structure's order.", "The gradients are those of the magnetic state, whose order, uneven filling of the orbitals or slight distortion can give a site a gradient or an asymmetry that the structure's symmetry forbids. Where it makes a site's atoms differ, the largest is given. An NQR line leaves out the hyperfine field of that order, which would split it.", "The remaining notes are on the crystal's structure and ground state.", "r²SCAN can give a metal moments that are too large, or that the real one lacks, and can choose the wrong order."], "caution": "Some of these results are doubtful; see the notes after them.", "structure": {"cell": {"a": 5.576, "b": 11.088, "c": 4.108}, "sites": [["Sc", "4g", 0.197, 0.3612, 0], ["Mn", "2b", 0, 0, 0.5], ["Pd", "2d", 0, 0.5, 0.5], ["Pd", "4g", 0.207, 0.1124, 0], ["Pd", "4h", 0.0515, 0.7544, 0.5]], "relaxed_in": "r²SCAN", "starting_structure": "a guess, made by putting other elements into another crystal's structure, and relaxing or resizing it with learned potentials"}, "values": {"sites": {"Sc": {"Vzz_1e21_V_per_m2": -0.59, "asymmetry": 0.48, "Vzz_axis": "at 47° to its shortest bond (to Pd)", "isotope": "45Sc", "quadrupole_coupling_size_MHz": 3.14, "highest_NQR_line_MHz": 0.656}, "Mn": {"Vzz_1e21_V_per_m2": 2.9, "asymmetry": 0.46, "isotope": "55Mn", "quadrupole_coupling_size_MHz": 23.2, "highest_NQR_line_MHz": 6.69}, "Pd1": {"Vzz_1e21_V_per_m2": -9.32, "asymmetry": 0.39, "isotope": "105Pd", "quadrupole_coupling_size_MHz": 149, "highest_NQR_line_MHz": 43.3}, "Pd2": {"Vzz_1e21_V_per_m2": -7.16, "asymmetry": 0.06, "isotope": "105Pd", "quadrupole_coupling_size_MHz": 114, "highest_NQR_line_MHz": 34.3}, "Pd3": {"Vzz_1e21_V_per_m2": -9.68, "asymmetry": 0.34, "isotope": "105Pd", "quadrupole_coupling_size_MHz": 154, "highest_NQR_line_MHz": 45.3}}}, "ground_state": {"method": "r²SCAN", "program": "our DFT code", "energy_above_hull_meV_per_atom": 0, "magnetic_order": "ferromagnetic"}, "notes_on_the_results": {"notes": ["The gradient at Pd1, Pd2 and Pd3 is what is left of large parts that cancel. In our repeats of gradients over 0.3 × 10²¹ V/m² that passed our other checks, our DFT code's and VASP's sizes differed by over a quarter at 3 of 36 sites of Pd and 12 of 55 of Pt.", "At Mn, Pd1, Pd2 and Pd3, a coarser mesh of k-points may change the gradient by up to a quarter, or by 0.04 × 10²¹ V/m² where it is small."]}, "run_times": {"this_property": ["Our DFT code, r²SCAN single point with electric field gradients, 2 runs (16 atoms, spin-polarised): 51 s (378 k-points) and 78 s (704 k-points) on 16 vCPUs (AMD EPYC)."]}}